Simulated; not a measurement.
{"formula": "Y2CuO4", "space_group": "Cmce", "property": "lattice thermal conductivity", "of": {"temperature_K": 300}, "method": {"name": "harmonic phonons by finite displacements in r²SCAN", "program": "Our DFT code for the forces and phonopy 4.13 for the interpolation, with our own scripts for the force constants and sums", "known_error": "In our tests of r²SCAN, 11 of 136 crystals with a measured structure had an imaginary mode, and in 7 crystals whose lowest mode was at 20i to 73i cm⁻¹, VASP's lay within 9 cm⁻¹ of it."}, "notes": ["Wavevectors q are in the reciprocal axes of the conventional cell.", "The remaining notes are on the crystal's structure and ground state.", "r²SCAN can choose the wrong magnetic order, or give one to a crystal that really has none."], "caution": "The crystal's structure or ground state is in some doubt; see the notes after the results.", "values": {"conductivity_W_per_m_K": null}, "structure": {"cell": {"a": 11.765, "b": 5.454, "c": 5.451}, "sites": [["Y", "8d", 0.3467, 0, 0], ["Cu", "4a", 0, 0, 0], ["O", "8e", 0.25, 0.2416, 0.25], ["O", "8f", 0, 0.2058, 0.7064]], "relaxed_in": "r²SCAN", "starting_structure": "a calculated one from the Materials Project"}, "ground_state": {"method": "r²SCAN", "program": "our DFT code", "energy_above_hull_meV_per_atom": 19, "magnetic_order": "antiferromagnetic"}, "notes_on_the_results": {"notes": ["No conductivity was calculated, since the Boltzmann equation needs every phonon to be real.", "There are imaginary modes at 1 of the 6 wavevectors that were calculated. The lowest calculated mode is 25i cm⁻¹ at the zone-boundary point q = (1, 0, 0). It has 79% of its kinetic energy on Y and 21% on O, and moves the atoms mostly along c. So the crystal would distort at 0 K, unless zero-point motion prevents it. Heat can make such a structure stable, which harmonic phonons can't show. The interpolation between the waves goes down to 36i cm⁻¹, which may be its own error.", "The remaining notes are on the crystal's structure and ground state.", "An estimate puts this formula's other structure higher. It rests on a stored DFT result in our DFT code's r²SCAN+rVV10, shifted by a fit to the scale of our DFT code's r²SCAN. Only the shift depends on a structure that a learned potential relaxed.", "Without a U, the gap in r²SCAN of a compound with moments on an open d shell can be several times too narrow."]}, "run_times": {"this_property": ["Our DFT code, r²SCAN single point, 60 runs (spin-polarised): from 22 s (14 atoms, 288 k-points) to 2.2 min (28 atoms, 144 k-points) on 16 vCPUs (AMD EPYC), summing to 64 min.", "Our DFT code, PBEsol+U single point, 4 runs (14 atoms, spin-polarised): from 7 s (36 k-points, light settings) to 16 s (75 k-points) on 4 vCPUs (AMD EPYC), summing to 45 s.", "Our DFT code, PBEsol+U single point (14 atoms, 256 k-points, spin-polarised): 13 s on 16 vCPUs (AMD EPYC).", "Our DFT code, PBEsol+U search for the lowest filling of the orbitals, 2 runs (14 atoms, 3×3×3 k-mesh, spin-polarised, light settings): 5 to 7 s each on 4 vCPUs (AMD EPYC).", "Our DFT code, PBEsol+U relaxation (14 atoms, 75 k-points, spin-polarised, 6 steps): 17 s on 16 vCPUs (AMD EPYC).", "Our DFT code, PBEsol+U single point with band energies, 2 runs (14 atoms, 256 k-points, spin-polarised): 14 s (bands at 46 k-points) and 26 s (bands at 199 k-points) on 16 vCPUs (AMD EPYC).", "Our DFT code, PBEsol+U DFPT permittivity and Born charges with their ground state (14 atoms, 128 k-points, 512-point k-mesh for the field's response in a reduced basis, spin-polarised): 3.6 min on 16 vCPUs (AMD EPYC).", "phonopy, phonon spectrum and thermal properties from given force constants (14 atoms): 4 s on 4 vCPUs (AMD EPYC).", "phonopy, phonon density of states from given force constants (14 atoms): 2 s on 4 vCPUs (AMD EPYC).", "Together these used 18 vCPU-hours."]}}